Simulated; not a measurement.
{"material": "Pt₂Ga₃ on β-Ga₂O₃(001)", "family": "contacts to zinc oxide and gallium oxide", "design": {"semiconductor": "beta-Ga2O3", "face": "(001)", "contact": "Pt2Ga3"}, "name": "Pt₂Ga₃ on β-Ga₂O₃(001)", "semiconductor": "beta-Ga2O3", "semiconductor_face": "(001)", "contact": "Pt2Ga3", "contact_structure": "relaxed from COD 7221119", "contact_space_group": "P-3m1", "spin": "none, so any magnetic order is left out", "terminating_element": null, "segregated_element": null, "method": "Periodic cells of alternating semiconductor and contact, each with two interfaces and its own orientation of the contact, which takes the strain. The learned potential PET-MAD chose each cell's endings and arrangement. The DFT code then relaxed all but the semiconductor's middle in r²SCAN (PAW, 480 eV). A barrier joins r²SCAN's Fermi level to the bulk's HSE06 band edges through the electrostatic potential in that middle. It and the interface energy are means of the cell's two interfaces. The interface energy is against the bulk semiconductor and the strained contact, whose strain energy is the learned potential's, at the chemical potentials given, which are in the middle of any range that is left free, and against the pure element for any added atoms. That with no reservoir has each cell at the potentials that favour it least, of those that the two crystals allow. A relaxation has settled once its forces are under 0.12 eV/Å and the next step promises under 0.03 eV, or once they are under 0.35 eV/Å and two steps have gained under 0.03 eV.", "check_against_measurements": {"summary": "This method failed its comparison with measurements on such contacts. Against published electron barriers of 28 contacts on ZnO and β-Ga₂O₃, it was 0.57 eV off (root mean square), and 0.28 eV too low on average. The difference between two contacts was 0.75 eV off, which is worse than the 0.25 eV of predicting none, as it makes barriers vary with the metal far more than measured ones do. Compounds and interface energies are unchecked. That comparison came before the search was made to favour stoichiometric faces, and a rerun of most of its cases was still worse than predicting none. The calculated gaps of ZnO and β-Ga₂O₃ are only 2.50 and 4.19 eV, against a measured 3.35 (as quoted in Allen's thesis, University of Canterbury, 2008) and 4.88 (as quoted by Mock et al., Physical Review B 96, 245205, 2017), so hole barriers are probably too low. So these values are this method's, and aren't known to be a real contact's.", "properties": {}}, "notes": ["every interface is clean and at 0 K; the search lets the outer 3 to 4 Å of each crystal mix, which for a reactive metal can take up most or all of the contact, as that may be only 11 Å thick", "the search is short and can miss the lowest arrangement, and the barriers have no image lowering or band bending", "the k-mesh is shifted to leave out the zone's centre, so states at a band's very edge aren't sampled; a negative barrier means that the Fermi level lies in the band, and its size is rough", "in choosing the cells, any more or less O than a stoichiometric face has was priced at whichever end of the semiconductor's range of chemical potentials favours it least"], "caution": "Some of these results are doubtful; see the notes after them.", "electron_barrier_eV": 1.22, "hole_barrier_eV": 2.97, "hse06_band_gap_eV": 4.19, "interface_energy_J_per_m2": 1.15, "interface_energy_with_no_reservoir_J_per_m2": 1.25, "values_are": "means over the cells", "cells_without_a_result": 0, "barrier_standard_error_eV": 0.14, "barrier_standard_error_is": "from the 0.27 eV by which such a contact's cells usually scatter", "chemical_potentials_against_the_elements_eV": {"Ga": -0.54, "O": -3.12, "Pt": -0.8}, "cells": [{"contact_face": "(10-11)", "contact_strains_percent": [-1.9, -6.9], "area_angstrom2": 74.5, "formula": "Ga103O96Pt25", "electron_barrier_eV": 1.29, "hole_barrier_eV": 2.89, "interface_energy_J_per_m2": 1.13, "k_mesh": [4, 2, 1], "largest_force_eV_per_angstrom": 0.109, "relaxation_settled": true, "thickest_mixed_layer_angstrom": 0.0, "contact_atoms": 64, "contact_atoms_over_3.6_angstrom_from_the_semiconductors": 41, "structure_from_the_learned_potential": {"lattice_angstrom": [[-1.519, 6.128, 0.0], [-12.153, 0.0, 0.0], [5.859, -1.958, 37.117]], "species": ["Ga", "Ga", "Ga", "Ga", "Ga", "Ga", "Pt", "Pt", "Pt", "Pt", "Ga", "Pt", "Pt", "Ga", "Ga", "Ga", "Ga", "Pt", "Ga", "O", "O", "O", "O", "Ga", "Ga", "Ga", "Ga", "O", "O", "O", "O", "Ga", "Ga", "Ga", "Ga", "O", "O", "O", "O", "O", "O", "O", "O", "Ga", "Ga", "Ga", "Ga", "O", "O", "O", "O", "Ga", "Ga", "Ga", "Ga", "O", "O", "O", "O", "O", "O", "O", "O", "Ga", "Ga", "Ga", "Ga", "O", "O", "O", "O", "Ga", "Ga", "Ga", "Ga", "O", "O", "O", "O", "O", "O", "O", "O", "Ga", "Ga", "Ga", "Ga", "O", "O", "O", "O", "Ga", "Ga", "Ga", "Ga", "O", "O", "O", "O", "O", "O", "O", "O", "Ga", "Ga", "Ga", "Ga", "O", "O", "O", "O", "Ga", "Ga", "Ga", "Ga", "O", "O", "O", "O", "O", "O", "O", "O", "Ga", "Ga", "Ga", "Ga", "O", "O", "O", "O", "Ga", "Ga", "Ga", "Ga", "O", "O", "O", "O", "O", "O", "O", "O", "Ga", "Ga", "Ga", "Ga", "O", "O", "O", "O", "Ga", "Ga", "Ga", "Ga", "O", "O", "O", "O", "O", "O", "O", "O", "Ga", "Ga", "Ga", "O", "Ga", "O", "O", "O", "Ga", "Ga", "Ga", "Ga", "O", "O", "O", "O", "Ga", "Ga", "Ga", "Ga", "Pt", "Ga", "Pt", "Ga", "Pt", "Pt", "Pt", "Pt", "Ga", "Ga", "Ga", "Ga", "Ga", "Ga", "Ga", "Ga", "Pt", "Pt", "Pt", "Pt", "Pt", "Pt", "Ga", "Ga", "Ga", "Ga", "Ga", "Ga", "Ga", "Ga", "Ga", "Ga", "Pt", "Pt", "Pt", "Pt", "Pt", "Pt", "Ga", "Ga", "Ga"], "cartesian_positions_angstrom": [[-6.599, 2.651, -15.648], [-10.215, 0.699, -15.586], [-3.503, 4.894, -15.267], [-6.072, 5.561, -15.3], [-1.133, 1.553, -15.513], [-9.546, 3.458, -15.081], [-2.268, 3.131, -14.009], [-10.803, 5.31, -13.882], [-12.092, -0.086, -14.008], [-5.691, 1.168, -13.881], [-7.016, 2.954, -12.779], [-4.692, 3.884, -12.834], [-9.364, 3.418, -12.435], [-0.99, 1.561, -12.465], [-10.235, 1.035, -12.398], [-8.812, 5.905, -12.421], [-5.877, 5.922, -12.378], [-12.399, 3.89, -12.146], [-2.596, 4.929, -12.053], [-1.385, 0.334, -10.892], [-10.588, 0.256, -10.703], [-7.584, 0.28, -10.668], [-4.543, 0.204, -10.617], [-4.59, 3.396, -10.362], [-10.68, 3.357, -10.197], [-7.791, 3.349, -10.165], [-1.44, 3.322, -10.06], [-6.153, 2.453, -9.968], [-3.037, 2.381, -9.943], [-9.203, 2.353, -9.552], [-12.119, 2.334, -9.542], [-6.093, 0.542, -9.48], [-3.049, 0.511, -9.458], [-9.1, 0.451, -9.449], [-12.077, 0.468, -9.435], [-4.514, 4.712, -8.957], [-7.621, 4.717, -8.877], [-10.641, 4.707, -8.847], [-1.538, 4.727, -8.837], [-1.549, 0.621, -8.14], [-4.568, 0.636, -8.108], [-7.57, 0.63, -8.084], [-10.634, 0.581, -8.034], [-6.093, 4.844, -7.459], [-9.109, 4.851, -7.415], [-3.052, 4.832, -7.442], [-12.141, 4.852, -7.361], [-6.079, 2.94, -7.164], [-3.03, 2.923, -7.156], [-12.158, 2.964, -7.002], [-9.116, 2.971, -6.999], [-10.63, 1.962, -6.775], [-7.598, 1.967, -6.78], [-1.516, 1.943, -6.788], [-4.562, 1.971, -6.793], [-1.549, 5.209, -6.268], [-10.617, 5.234, -6.254], [-7.579, 5.209, -6.274], [-4.568, 5.176, -6.299], [-10.636, 1.461, -5.016], [-7.585, 1.476, -5.023], [-4.556, 1.49, -5.035], [-1.53, 1.462, -5.029], [-1.519, 4.751, -4.484], [-10.634, 4.751, -4.484], [-7.596, 4.751, -4.484], [-4.557, 4.751, -4.484], [-12.153, 3.757, -4.196], [-9.115, 3.757, -4.196], [-6.076, 3.757, -4.196], [-3.038, 3.757, -4.196], [-12.153, 1.848, -3.866], [-9.115, 1.848, -3.866], [-6.076, 1.848, -3.866], [-3.038, 1.848, -3.866], [-1.519, 6.085, -3.178], [-10.634, 6.085, -3.178], [-7.596, 6.085, -3.178], [-4.557, 6.085, -3.178], [-10.634, 2.013, -2.462], [-7.596, 2.013, -2.462], [-4.557, 2.013, -2.462], [-1.519, 2.013, -2.462], [-10.634, 0.123, -1.775], [-7.596, 0.123, -1.775], [-4.557, 0.123, -1.775], [-1.519, 0.123, -1.775], [-12.153, 4.341, -1.445], [-9.115, 4.341, -1.445], [-6.076, 4.341, -1.445], [-3.038, 4.341, -1.445], [-10.634, 3.348, -1.156], [-7.596, 3.348, -1.156], [-4.557, 3.348, -1.156], [-1.519, 3.348, -1.156], [-12.153, 0.476, -0.616], [-9.115, 0.476, -0.616], [-6.076, 0.476, -0.616], [-3.038, 0.476, -0.616], [-10.634, 2.88, 0.616], [-7.596, 2.88, 0.616], [-4.557, 2.88, 0.616], [-1.519, 2.88, 0.616], [-12.153, 0.008, 1.156], [-9.115, 0.008, 1.156], [-6.076, 0.008, 1.156], [-3.038, 0.008, 1.156], [-12.153, 5.143, 1.445], [-9.115, 5.143, 1.445], [-6.076, 5.143, 1.445], [-3.038, 5.143, 1.445], [-12.153, 3.233, 1.775], [-9.115, 3.233, 1.775], [-6.076, 3.233, 1.775], [-3.038, 3.233, 1.775], [-12.153, 1.343, 2.462], [-9.115, 1.343, 2.462], [-6.076, 1.343, 2.462], [-3.038, 1.343, 2.462], [-10.634, 3.399, 3.178], [-7.596, 3.399, 3.178], [-4.557, 3.399, 3.178], [-1.519, 3.399, 3.178], [-10.634, 1.509, 3.866], [-7.596, 1.509, 3.866], [-4.557, 1.509, 3.866], [-1.519, 1.509, 3.866], [-12.153, 5.727, 4.196], [-9.115, 5.727, 4.196], [-6.076, 5.727, 4.196], [-3.038, 5.727, 4.196], [-10.634, 4.734, 4.484], [-7.596, 4.734, 4.484], [-4.557, 4.734, 4.484], [-1.519, 4.734, 4.484], [-12.156, 1.867, 5.026], [-9.121, 1.891, 5.011], [-6.067, 1.9, 5.027], [-3.037, 1.876, 5.034], [-10.659, 4.264, 6.256], [-7.574, 4.26, 6.264], [-4.546, 4.324, 6.3], [-1.523, 4.302, 6.285], [-12.149, 1.364, 6.774], [-9.107, 1.378, 6.758], [-3.043, 1.402, 6.795], [-6.081, 1.429, 6.793], [-7.582, 0.385, 6.963], [-4.57, 0.441, 7.145], [-10.624, 0.41, 7.138], [-1.527, 0.425, 7.145], [-6.066, 4.67, 7.433], [-9.127, 4.625, 7.364], [-3.031, 4.657, 7.472], [-12.152, 4.631, 7.441], [-9.141, 2.731, 8.035], [-6.042, 2.774, 8.116], [-12.145, 2.696, 8.081], [-3.04, 2.737, 8.105], [-7.601, 4.781, 8.818], [-10.595, 4.76, 8.824], [-1.52, 4.763, 8.876], [-4.591, 4.814, 8.985], [-10.636, 2.781, 9.413], [-7.632, 2.923, 9.424], [-1.516, 2.814, 9.441], [-7.557, 1.042, 9.474], [-4.573, 2.905, 9.491], [-4.584, 1.028, 9.938], [-10.572, 0.863, 9.957], [-1.472, 0.93, 9.932], [-7.651, 6.155, 10.09], [-10.454, 6.11, 10.116], [-4.555, 6.166, 10.408], [-13.637, 6.022, 10.299], [-12.14, 3.177, 10.565], [-3.034, 3.102, 10.636], [-9.154, 3.0, 10.599], [-6.22, 3.212, 10.831], [-3.13, 3.692, 12.333], [-6.46, 1.976, 12.364], [-6.378, 4.84, 12.13], [-12.354, 3.467, 12.343], [-8.876, 5.79, 12.288], [-9.521, 3.328, 12.359], [-13.609, 5.488, 12.777], [-9.7, 0.144, 12.751], [-4.292, 5.862, 12.995], [-11.083, 1.928, 13.75], [-7.683, 3.786, 13.984], [-4.919, 3.172, 13.936], [-8.986, 5.671, 14.993], [-9.456, 2.907, 15.516], [-6.014, 4.99, 15.488], [-1.016, 0.808, 14.782], [-3.712, 1.252, 14.827], [-12.248, 3.425, 15.35], [-3.156, 4.413, 15.223], [-6.644, 2.242, 15.565], [-8.336, 1.092, 16.936], [-4.735, 3.286, 16.968], [-13.564, 5.173, 16.842], [-10.646, 4.54, 16.954], [-5.49, 0.499, 16.998], [-2.078, 2.366, 16.461], [-10.344, 0.32, 15.544], [-9.435, 2.766, 18.409], [-5.891, 4.851, 18.459], [-0.949, 0.831, 18.186], [-12.567, 3.538, 18.469], [-8.749, 5.525, 18.482], [-3.626, 1.587, 18.453], [-10.293, 0.167, 18.539], [-6.646, 2.26, 18.643], [-3.07, 4.282, 18.704], [-10.623, 4.595, 20.016], [-5.472, 0.574, 20.119], [-1.987, 2.594, 20.338], [-11.351, 1.869, 19.894], [-7.802, 3.846, 20.139], [-4.218, 6.02, 20.064], [-10.214, 0.158, 21.543], [-6.609, 2.118, 21.696], [-3.155, 4.289, 21.688]]}, "structure_relaxed_in_r2scan": {"lattice_angstrom": [[-1.519, 6.128, 0.0], [-12.153, 0.0, 0.0], [5.857, -2.113, 37.142]], "species": ["Ga", "Ga", "Ga", "Ga", "Ga", "Ga", "Pt", "Pt", "Pt", "Pt", "Ga", "Pt", "Pt", "Ga", "Ga", "Ga", "Ga", "Pt", "Ga", "O", "O", "O", "O", "Ga", "Ga", "Ga", "Ga", "O", "O", "O", "O", "Ga", "Ga", "Ga", "Ga", "O", "O", "O", "O", "O", "O", "O", "O", "Ga", "Ga", "Ga", "Ga", "O", "O", "O", "O", "Ga", "Ga", "Ga", "Ga", "O", "O", "O", "O", "O", "O", "O", "O", "Ga", "Ga", "Ga", "Ga", "O", "O", "O", "O", "Ga", "Ga", "Ga", "Ga", "O", "O", "O", "O", "O", "O", "O", "O", "Ga", "Ga", "Ga", "Ga", "O", "O", "O", "O", "Ga", "Ga", "Ga", "Ga", "O", "O", "O", "O", "O", "O", "O", "O", "Ga", "Ga", "Ga", "Ga", "O", "O", "O", "O", "Ga", "Ga", "Ga", "Ga", "O", "O", "O", "O", "O", "O", "O", "O", "Ga", "Ga", "Ga", "Ga", "O", "O", "O", "O", "Ga", "Ga", "Ga", "Ga", "O", "O", "O", "O", "O", "O", "O", "O", "Ga", "Ga", "Ga", "Ga", "O", "O", "O", "O", "Ga", "Ga", "Ga", "Ga", "O", "O", "O", "O", "O", "O", "O", "O", "Ga", "Ga", "Ga", "O", "Ga", "O", "O", "O", "Ga", "Ga", "Ga", "Ga", "O", "O", "O", "O", "Ga", "Ga", "Ga", "Ga", "Pt", "Ga", "Pt", "Ga", "Pt", "Pt", "Pt", "Pt", "Ga", "Ga", "Ga", "Ga", "Ga", "Ga", "Ga", "Ga", "Pt", "Pt", "Pt", "Pt", "Pt", "Pt", "Ga", "Ga", "Ga", "Ga", "Ga", "Ga", "Ga", "Ga", "Ga", "Ga", "Pt", "Pt", "Pt", "Pt", "Pt", "Pt", "Ga", "Ga", "Ga"], "cartesian_positions_angstrom": [[-6.642, 2.746, -15.546], [-10.214, 0.808, -15.575], [-3.29, 4.959, -15.534], [-6.12, 5.812, -15.535], [-1.122, 1.704, -15.551], [-9.434, 3.546, -15.084], [-2.216, 3.318, -14.008], [-10.809, 5.329, -13.92], [-12.109, 0.034, -14.019], [-5.682, 1.154, -13.859], [-7.051, 2.929, -12.751], [-4.663, 3.732, -12.735], [-9.385, 3.447, -12.436], [-0.906, 1.721, -12.555], [-10.24, 1.05, -12.422], [-8.859, 5.976, -12.436], [-5.938, 5.76, -12.378], [-12.399, 4.009, -12.079], [-2.656, 5.018, -12.092], [-1.415, 0.317, -10.842], [-10.596, 0.242, -10.713], [-7.584, 0.239, -10.644], [-4.538, 0.18, -10.63], [-4.608, 3.371, -10.292], [-10.686, 3.346, -10.196], [-7.786, 3.331, -10.187], [-1.444, 3.314, -10.058], [-6.151, 2.422, -9.902], [-3.045, 2.388, -9.917], [-9.208, 2.34, -9.556], [-12.129, 2.322, -9.534], [-6.08, 0.513, -9.481], [-3.031, 0.496, -9.496], [-9.107, 0.443, -9.454], [-12.09, 0.456, -9.451], [-4.527, 4.702, -8.918], [-7.618, 4.696, -8.861], [-10.646, 4.698, -8.823], [-1.538, 4.72, -8.815], [-1.557, 0.616, -8.122], [-4.56, 0.631, -8.107], [-7.573, 0.62, -8.072], [-10.64, 0.581, -8.033], [-6.09, 4.845, -7.463], [-9.108, 4.851, -7.422], [-3.052, 4.844, -7.436], [-12.142, 4.855, -7.37], [-6.075, 2.944, -7.12], [-3.033, 2.934, -7.121], [-12.16, 2.967, -6.984], [-9.116, 2.97, -6.987], [-10.633, 1.964, -6.787], [-7.598, 1.965, -6.787], [-1.518, 1.945, -6.794], [-4.559, 1.962, -6.799], [-1.546, 5.212, -6.255], [-10.619, 5.228, -6.246], [-7.579, 5.204, -6.266], [-4.568, 5.178, -6.283], [-10.636, 1.479, -5.011], [-7.587, 1.49, -5.016], [-4.555, 1.499, -5.026], [-1.528, 1.478, -5.021], [-1.519, 4.751, -4.484], [-10.634, 4.751, -4.484], [-7.596, 4.751, -4.484], [-4.557, 4.751, -4.484], [-12.153, 3.757, -4.196], [-9.115, 3.757, -4.196], [-6.076, 3.757, -4.196], [-3.038, 3.757, -4.196], [-12.153, 1.848, -3.866], [-9.115, 1.848, -3.866], [-6.076, 1.848, -3.866], [-3.038, 1.848, -3.866], [-1.519, 6.085, -3.178], [-10.634, 6.085, -3.178], [-7.596, 6.085, -3.178], [-4.557, 6.085, -3.178], [-10.634, 2.013, -2.462], [-7.596, 2.013, -2.462], [-4.557, 2.013, -2.462], [-1.519, 2.013, -2.462], [-10.634, 0.123, -1.775], [-7.596, 0.123, -1.775], [-4.557, 0.123, -1.775], [-1.519, 0.123, -1.775], [-12.153, 4.341, -1.445], [-9.115, 4.341, -1.445], [-6.076, 4.341, -1.445], [-3.038, 4.341, -1.445], [-10.634, 3.348, -1.156], [-7.596, 3.348, -1.156], [-4.557, 3.348, -1.156], [-1.519, 3.348, -1.156], [-12.153, 0.476, -0.616], [-9.115, 0.476, -0.616], [-6.076, 0.476, -0.616], [-3.038, 0.476, -0.616], [-10.634, 2.88, 0.616], [-7.596, 2.88, 0.616], [-4.557, 2.88, 0.616], [-1.519, 2.88, 0.616], [-12.153, 0.008, 1.156], [-9.115, 0.008, 1.156], [-6.076, 0.008, 1.156], [-3.038, 0.008, 1.156], [-12.153, 5.143, 1.445], [-9.115, 5.143, 1.445], [-6.076, 5.143, 1.445], [-3.038, 5.143, 1.445], [-12.153, 3.233, 1.775], [-9.115, 3.233, 1.775], [-6.076, 3.233, 1.775], [-3.038, 3.233, 1.775], [-12.153, 1.343, 2.462], [-9.115, 1.343, 2.462], [-6.076, 1.343, 2.462], [-3.038, 1.343, 2.462], [-10.634, 3.399, 3.178], [-7.596, 3.399, 3.178], [-4.557, 3.399, 3.178], [-1.519, 3.399, 3.178], [-10.634, 1.509, 3.866], [-7.596, 1.509, 3.866], [-4.557, 1.509, 3.866], [-1.519, 1.509, 3.866], [-12.153, 5.727, 4.196], [-9.115, 5.727, 4.196], [-6.076, 5.727, 4.196], [-3.038, 5.727, 4.196], [-10.634, 4.734, 4.484], [-7.596, 4.734, 4.484], [-4.557, 4.734, 4.484], [-1.519, 4.734, 4.484], [-12.157, 1.855, 5.018], [-9.121, 1.874, 5.005], [-6.069, 1.883, 5.017], [-3.038, 1.863, 5.024], [-10.661, 4.267, 6.248], [-7.579, 4.262, 6.254], [-4.549, 4.323, 6.288], [-1.527, 4.305, 6.278], [-12.155, 1.366, 6.778], [-9.111, 1.373, 6.765], [-3.047, 1.402, 6.798], [-6.088, 1.422, 6.793], [-7.587, 0.381, 6.955], [-4.573, 0.434, 7.11], [-10.63, 0.404, 7.102], [-1.532, 0.421, 7.122], [-6.07, 4.665, 7.438], [-9.132, 4.621, 7.376], [-3.036, 4.656, 7.48], [-12.158, 4.631, 7.452], [-9.145, 2.73, 8.028], [-6.05, 2.768, 8.099], [-12.156, 2.698, 8.074], [-3.042, 2.737, 8.097], [-7.608, 4.786, 8.798], [-10.608, 4.764, 8.812], [-1.525, 4.776, 8.867], [-4.592, 4.817, 8.945], [-10.648, 2.787, 9.421], [-7.64, 2.92, 9.422], [-1.525, 2.826, 9.454], [-7.571, 1.042, 9.484], [-4.587, 2.904, 9.485], [-4.581, 1.023, 9.899], [-10.586, 0.873, 9.913], [-1.488, 0.937, 9.935], [-7.662, 6.163, 10.102], [-10.472, 6.105, 10.146], [-4.565, 6.167, 10.401], [-13.643, 6.04, 10.313], [-12.151, 3.17, 10.567], [-3.053, 3.128, 10.617], [-9.16, 3.036, 10.59], [-6.205, 3.203, 10.791], [-3.127, 3.774, 12.299], [-6.432, 1.97, 12.392], [-6.39, 4.813, 12.068], [-12.31, 3.516, 12.352], [-8.87, 5.79, 12.292], [-9.496, 3.29, 12.377], [-13.601, 5.515, 12.778], [-9.683, 0.17, 12.754], [-4.349, 5.861, 13.01], [-11.086, 1.938, 13.765], [-7.635, 3.81, 13.964], [-4.85, 3.129, 13.922], [-9.058, 5.627, 14.984], [-9.416, 2.925, 15.513], [-5.949, 4.965, 15.466], [-1.014, 0.784, 14.791], [-3.701, 1.237, 14.932], [-12.23, 3.362, 15.421], [-3.059, 4.338, 15.2], [-6.631, 2.207, 15.53], [-8.324, 1.111, 16.947], [-4.702, 3.276, 16.903], [-13.525, 5.172, 16.819], [-10.635, 4.521, 16.973], [-5.428, 0.486, 16.972], [-2.04, 2.295, 16.556], [-10.325, 0.331, 15.542], [-9.49, 2.739, 18.431], [-5.843, 4.826, 18.449], [-0.945, 0.755, 18.254], [-12.495, 3.447, 18.419], [-8.712, 5.507, 18.436], [-3.662, 1.563, 18.501], [-10.323, 0.185, 18.583], [-6.626, 2.264, 18.595], [-3.052, 4.27, 18.667], [-10.602, 4.641, 19.99], [-5.478, 0.525, 20.064], [-1.989, 2.555, 20.229], [-11.358, 1.842, 20.109], [-7.77, 3.835, 20.117], [-4.208, 5.948, 20.126], [-10.205, 0.125, 21.682], [-6.584, 2.084, 21.634], [-3.168, 4.181, 21.676]]}}, {"contact_face": "(10-11)", "contact_strains_percent": [-1.9, -6.9], "area_angstrom2": 74.5, "formula": "Ga104O96Pt24", "electron_barrier_eV": 1.08, "hole_barrier_eV": 3.1, "interface_energy_J_per_m2": 1.19, "k_mesh": [4, 2, 1], "largest_force_eV_per_angstrom": 0.036, "relaxation_settled": true, "thickest_mixed_layer_angstrom": 0.0, "contact_atoms": 64, "contact_atoms_over_3.6_angstrom_from_the_semiconductors": 45, "structure_from_the_learned_potential": {"lattice_angstrom": [[-1.519, 6.128, 0.0], [-12.153, 0.0, 0.0], [3.833, -2.088, 37.299]], "species": ["Ga", "Ga", "Ga", "Ga", "Ga", "Ga", "Pt", "Pt", "Pt", "Pt", "Pt", "Pt", "Ga", "Ga", "Ga", "Ga", "Ga", "Ga", "O", "O", "O", "O", "Ga", "Ga", "Ga", "Ga", "O", "O", "O", "O", "Ga", "Ga", "Ga", "Ga", "O", "O", "O", "O", "O", "O", "O", "O", "Ga", "Ga", "Ga", "Ga", "O", "O", "O", "O", "Ga", "Ga", "Ga", "Ga", "O", "O", "O", "O", "O", "O", "O", "O", "Ga", "Ga", "Ga", "Ga", "O", "O", "O", "O", "Ga", "Ga", "Ga", "Ga", "O", "O", "O", "O", "O", "O", "O", "O", "Ga", "Ga", "Ga", "Ga", "O", "O", "O", "O", "Ga", "Ga", "Ga", "Ga", "O", "O", "O", "O", "O", "O", "O", "O", "Ga", "Ga", "Ga", "Ga", "O", "O", "O", "O", "Ga", "Ga", "Ga", "Ga", "O", "O", "O", "O", "O", "O", "O", "O", "Ga", "Ga", "Ga", "Ga", "O", "O", "O", "O", "Ga", "Ga", "Ga", "Ga", "O", "O", "O", "O", "O", "O", "O", "O", "Ga", "Ga", "Ga", "Ga", "O", "O", "O", "O", "Ga", "Ga", "Ga", "Ga", "O", "O", "O", "O", "O", "O", "O", "O", "Ga", "Ga", "Ga", "Ga", "Ga", "O", "O", "O", "O", "Ga", "Ga", "Ga", "O", "O", "O", "O", "Ga", "Ga", "Ga", "Ga", "Ga", "Ga", "Pt", "Pt", "Ga", "Pt", "Pt", "Pt", "Pt", "Ga", "Ga", "Ga", "Ga", "Ga", "Ga", "Ga", "Ga", "Pt", "Pt", "Pt", "Pt", "Pt", "Pt", "Ga", "Ga", "Ga", "Ga", "Ga", "Ga", "Ga", "Ga", "Ga", "Ga", "Pt", "Pt", "Pt", "Pt", "Pt", "Pt", "Ga", "Ga", "Ga"], "cartesian_positions_angstrom": [[-5.101, 0.108, -15.488], [-10.674, 1.368, -15.468], [-1.441, 2.246, -15.278], [-3.632, 5.413, -15.362], [-9.983, 4.096, -15.232], [-7.257, 3.435, -15.256], [-11.157, 5.921, -13.95], [-6.202, 1.585, -13.852], [-3.238, 1.098, -13.957], [-2.566, 3.947, -13.639], [-7.454, 3.87, -12.709], [-10.27, 3.686, -12.64], [-4.908, 3.364, -12.567], [-9.032, 5.928, -12.443], [-6.315, 6.038, -12.407], [-1.795, -0.142, -12.445], [-12.59, 4.507, -12.27], [-10.348, 1.349, -12.23], [-10.694, 0.186, -10.795], [-7.624, 0.199, -10.64], [-1.539, 0.126, -10.673], [-4.562, 0.192, -10.61], [-7.592, 3.392, -10.27], [-10.616, 3.383, -10.194], [-1.48, 3.39, -10.214], [-4.556, 3.354, -10.111], [-2.99, 2.394, -9.892], [-9.101, 2.358, -9.816], [-12.143, 2.345, -9.838], [-6.096, 2.38, -9.774], [-6.097, 0.476, -9.458], [-3.043, 0.492, -9.467], [-12.167, 0.465, -9.49], [-9.105, 0.471, -9.447], [-7.608, 4.691, -8.859], [-10.664, 4.703, -8.866], [-1.512, 4.711, -8.854], [-4.552, 4.703, -8.82], [-10.631, 0.619, -8.125], [-1.525, 0.626, -8.111], [-4.55, 0.63, -8.086], [-7.6, 0.608, -8.073], [-6.081, 4.847, -7.42], [-9.107, 4.838, -7.418], [-12.156, 4.838, -7.422], [-3.043, 4.852, -7.411], [-3.041, 2.942, -7.119], [-9.12, 2.938, -7.101], [-12.156, 2.935, -7.109], [-6.075, 2.948, -7.077], [-7.595, 1.961, -6.785], [-10.636, 1.95, -6.796], [-1.524, 1.957, -6.792], [-4.559, 1.958, -6.775], [-1.518, 5.212, -6.272], [-10.638, 5.198, -6.275], [-7.594, 5.209, -6.268], [-4.557, 5.217, -6.264], [-10.635, 1.475, -5.032], [-7.597, 1.476, -5.024], [-4.556, 1.474, -5.019], [-1.52, 1.48, -5.03], [-1.519, 4.751, -4.484], [-10.634, 4.751, -4.484], [-7.596, 4.751, -4.484], [-4.557, 4.751, -4.484], [-12.153, 3.757, -4.196], [-9.115, 3.757, -4.196], [-6.076, 3.757, -4.196], [-3.038, 3.757, -4.196], [-12.153, 1.848, -3.866], [-9.115, 1.848, -3.866], [-6.076, 1.848, -3.866], [-3.038, 1.848, -3.866], [-1.519, 6.085, -3.178], [-10.634, 6.085, -3.178], [-7.596, 6.085, -3.178], [-4.557, 6.085, -3.178], [-10.634, 2.013, -2.462], [-7.596, 2.013, -2.462], [-4.557, 2.013, -2.462], [-1.519, 2.013, -2.462], [-10.634, 0.123, -1.775], [-7.596, 0.123, -1.775], [-4.557, 0.123, -1.775], [-1.519, 0.123, -1.775], [-12.153, 4.341, -1.445], [-9.115, 4.341, -1.445], [-6.076, 4.341, -1.445], [-3.038, 4.341, -1.445], [-10.634, 3.348, -1.156], [-7.596, 3.348, -1.156], [-4.557, 3.348, -1.156], [-1.519, 3.348, -1.156], [-12.153, 0.476, -0.616], [-9.115, 0.476, -0.616], [-6.076, 0.476, -0.616], [-3.038, 0.476, -0.616], [-10.634, 2.88, 0.616], [-7.596, 2.88, 0.616], [-4.557, 2.88, 0.616], [-1.519, 2.88, 0.616], [-12.153, 0.008, 1.156], [-9.115, 0.008, 1.156], [-6.076, 0.008, 1.156], [-3.038, 0.008, 1.156], [-12.153, 5.143, 1.445], [-9.115, 5.143, 1.445], [-6.076, 5.143, 1.445], [-3.038, 5.143, 1.445], [-12.153, 3.233, 1.775], [-9.115, 3.233, 1.775], [-6.076, 3.233, 1.775], [-3.038, 3.233, 1.775], [-12.153, 1.343, 2.462], [-9.115, 1.343, 2.462], [-6.076, 1.343, 2.462], [-3.038, 1.343, 2.462], [-10.634, 3.399, 3.178], [-7.596, 3.399, 3.178], [-4.557, 3.399, 3.178], [-1.519, 3.399, 3.178], [-10.634, 1.509, 3.866], [-7.596, 1.509, 3.866], [-4.557, 1.509, 3.866], [-1.519, 1.509, 3.866], [-12.153, 5.727, 4.196], [-9.115, 5.727, 4.196], [-6.076, 5.727, 4.196], [-3.038, 5.727, 4.196], [-10.634, 4.734, 4.484], [-7.596, 4.734, 4.484], [-4.557, 4.734, 4.484], [-1.519, 4.734, 4.484], [-12.158, 1.896, 5.011], [-9.125, 1.87, 5.039], [-6.071, 1.884, 5.05], [-3.024, 1.854, 5.066], [-10.627, 4.252, 6.256], [-7.582, 4.286, 6.286], [-4.577, 4.308, 6.297], [-1.523, 4.248, 6.25], [-12.152, 1.424, 6.738], [-9.114, 1.402, 6.802], [-3.034, 1.384, 6.836], [-6.076, 1.432, 6.828], [-7.592, 0.416, 7.091], [-4.563, 0.426, 7.138], [-10.657, 0.413, 7.132], [-1.485, 0.416, 7.225], [-12.131, 4.602, 7.361], [-3.058, 4.59, 7.382], [-9.1, 4.642, 7.416], [-6.094, 4.662, 7.491], [-12.179, 2.699, 8.104], [-9.131, 2.747, 8.097], [-3.042, 2.748, 8.14], [-6.074, 2.764, 8.17], [-1.513, 4.779, 8.738], [-10.647, 4.806, 8.799], [-7.596, 4.763, 8.9], [-4.593, 4.823, 8.977], [-10.602, 2.944, 9.482], [-1.544, 2.951, 9.516], [-7.606, 2.875, 9.534], [-4.564, 2.926, 9.577], [-12.207, 0.253, 9.516], [-7.62, 0.985, 9.776], [-10.656, 1.03, 9.865], [-4.622, 1.022, 9.842], [-1.57, 1.042, 9.994], [-10.649, 6.1, 10.184], [-7.662, 6.071, 10.263], [-4.646, 6.153, 10.378], [-12.147, 3.269, 10.596], [-9.13, 3.126, 10.692], [-2.988, 3.385, 10.697], [-6.064, 3.117, 10.914], [-11.933, 3.373, 12.411], [-5.976, 1.818, 12.452], [-5.868, 4.566, 12.432], [-2.682, 3.366, 12.538], [-8.97, 3.236, 12.561], [-10.92, 5.879, 12.592], [-8.079, 5.551, 12.682], [-3.424, 0.797, 12.814], [-1.026, 0.647, 12.96], [-10.942, 1.682, 13.834], [-13.213, 4.979, 13.76], [-8.06, 1.347, 13.99], [-4.613, 3.114, 14.06], [-9.749, 0.02, 15.565], [-2.743, 4.063, 15.584], [-6.315, 2.096, 15.711], [-8.396, 5.511, 15.248], [-12.043, 3.466, 15.414], [-3.384, 1.342, 15.362], [-9.128, 2.755, 15.644], [-5.564, 4.721, 15.62], [-10.922, 1.747, 17.164], [-3.827, 5.841, 17.101], [-7.444, 3.841, 17.189], [-10.22, 4.538, 17.067], [-1.58, 2.44, 17.082], [-5.162, 0.42, 17.096], [-1.876, 6.626, 15.672], [-9.826, 0.14, 18.672], [-2.722, 4.191, 18.593], [-6.332, 2.182, 18.66], [-8.54, 5.579, 18.674], [-12.03, 3.51, 18.665], [-3.386, 1.429, 18.641], [-9.08, 2.715, 18.892], [-0.487, 0.661, 18.835], [-5.509, 4.74, 18.785], [-10.28, 4.422, 20.331], [-1.65, 2.38, 20.315], [-5.165, 0.363, 20.204], [-7.996, 1.065, 20.438], [-13.048, 5.184, 20.325], [-4.447, 3.068, 20.272], [-9.16, 2.794, 21.92], [-0.593, 0.764, 21.852], [-5.6, 4.799, 21.719]]}, "structure_relaxed_in_r2scan": {"lattice_angstrom": [[-1.519, 6.128, 0.0], [-12.153, 0.0, 0.0], [3.837, -2.182, 37.217]], "species": ["Ga", "Ga", "Ga", "Ga", "Ga", "Ga", "Pt", "Pt", "Pt", "Pt", "Pt", "Pt", "Ga", "Ga", "Ga", "Ga", "Ga", "Ga", "O", "O", "O", "O", "Ga", "Ga", "Ga", "Ga", "O", "O", "O", "O", "Ga", "Ga", "Ga", "Ga", "O", "O", "O", "O", "O", "O", "O", "O", "Ga", "Ga", "Ga", "Ga", "O", "O", "O", "O", "Ga", "Ga", "Ga", "Ga", "O", "O", "O", "O", "O", "O", "O", "O", "Ga", "Ga", "Ga", "Ga", "O", "O", "O", "O", "Ga", "Ga", "Ga", "Ga", "O", "O", "O", "O", "O", "O", "O", "O", "Ga", "Ga", "Ga", "Ga", "O", "O", "O", "O", "Ga", "Ga", "Ga", "Ga", "O", "O", "O", "O", "O", "O", "O", "O", "Ga", "Ga", "Ga", "Ga", "O", "O", "O", "O", "Ga", "Ga", "Ga", "Ga", "O", "O", "O", "O", "O", "O", "O", "O", "Ga", "Ga", "Ga", "Ga", "O", "O", "O", "O", "Ga", "Ga", "Ga", "Ga", "O", "O", "O", "O", "O", "O", "O", "O", "Ga", "Ga", "Ga", "Ga", "O", "O", "O", "O", "Ga", "Ga", "Ga", "Ga", "O", "O", "O", "O", "O", "O", "O", "O", "Ga", "Ga", "Ga", "Ga", "Ga", "O", "O", "O", "O", "Ga", "Ga", "Ga", "O", "O", "O", "O", "Ga", "Ga", "Ga", "Ga", "Ga", "Ga", "Pt", "Pt", "Ga", "Pt", "Pt", "Pt", "Pt", "Ga", "Ga", "Ga", "Ga", "Ga", "Ga", "Ga", "Ga", "Pt", "Pt", "Pt", "Pt", "Pt", "Pt", "Ga", "Ga", "Ga", "Ga", "Ga", "Ga", "Ga", "Ga", "Ga", "Ga", "Pt", "Pt", "Pt", "Pt", "Pt", "Pt", "Ga", "Ga", "Ga"], "cartesian_positions_angstrom": [[-5.028, 0.172, -15.469], [-10.6, 1.328, -15.543], [-1.387, 2.278, -15.29], [-3.569, 5.461, -15.372], [-9.853, 4.092, -15.196], [-7.166, 3.422, -15.319], [-11.139, 5.915, -13.945], [-6.13, 1.646, -13.815], [-3.164, 1.124, -13.945], [-2.472, 3.995, -13.626], [-7.406, 3.878, -12.711], [-10.232, 3.752, -12.601], [-4.796, 3.394, -12.568], [-8.964, 5.972, -12.459], [-6.287, 6.078, -12.418], [-1.778, -0.16, -12.438], [-12.554, 4.564, -12.174], [-10.235, 1.394, -12.231], [-10.699, 0.185, -10.818], [-7.625, 0.214, -10.644], [-1.544, 0.132, -10.657], [-4.567, 0.196, -10.608], [-7.61, 3.396, -10.273], [-10.64, 3.379, -10.191], [-1.478, 3.382, -10.211], [-4.568, 3.367, -10.126], [-2.997, 2.404, -9.864], [-9.117, 2.353, -9.817], [-12.149, 2.335, -9.8], [-6.109, 2.396, -9.764], [-6.101, 0.49, -9.469], [-3.049, 0.5, -9.469], [-12.171, 0.462, -9.488], [-9.101, 0.469, -9.446], [-7.618, 4.698, -8.846], [-10.663, 4.704, -8.847], [-1.511, 4.71, -8.834], [-4.56, 4.705, -8.807], [-10.63, 0.621, -8.123], [-1.53, 0.627, -8.097], [-4.556, 0.64, -8.082], [-7.605, 0.616, -8.068], [-6.085, 4.857, -7.431], [-9.107, 4.847, -7.424], [-12.158, 4.846, -7.423], [-3.048, 4.859, -7.417], [-3.041, 2.953, -7.093], [-9.122, 2.947, -7.087], [-12.156, 2.945, -7.083], [-6.079, 2.96, -7.059], [-7.597, 1.971, -6.789], [-10.638, 1.955, -6.801], [-1.525, 1.963, -6.794], [-4.562, 1.97, -6.78], [-1.521, 5.213, -6.263], [-10.638, 5.198, -6.267], [-7.596, 5.208, -6.261], [-4.562, 5.215, -6.256], [-10.635, 1.488, -5.028], [-7.598, 1.491, -5.02], [-4.556, 1.49, -5.016], [-1.52, 1.493, -5.023], [-1.519, 4.751, -4.484], [-10.634, 4.751, -4.484], [-7.596, 4.751, -4.484], [-4.557, 4.751, -4.484], [-12.153, 3.757, -4.196], [-9.115, 3.757, -4.196], [-6.076, 3.757, -4.196], [-3.038, 3.757, -4.196], [-12.153, 1.848, -3.866], [-9.115, 1.848, -3.866], [-6.076, 1.848, -3.866], [-3.038, 1.848, -3.866], [-1.519, 6.085, -3.178], [-10.634, 6.085, -3.178], [-7.596, 6.085, -3.178], [-4.557, 6.085, -3.178], [-10.634, 2.013, -2.462], [-7.596, 2.013, -2.462], [-4.557, 2.013, -2.462], [-1.519, 2.013, -2.462], [-10.634, 0.123, -1.775], [-7.596, 0.123, -1.775], [-4.557, 0.123, -1.775], [-1.519, 0.123, -1.775], [-12.153, 4.341, -1.445], [-9.115, 4.341, -1.445], [-6.076, 4.341, -1.445], [-3.038, 4.341, -1.445], [-10.634, 3.348, -1.156], [-7.596, 3.348, -1.156], [-4.557, 3.348, -1.156], [-1.519, 3.348, -1.156], [-12.153, 0.476, -0.616], [-9.115, 0.476, -0.616], [-6.076, 0.476, -0.616], [-3.038, 0.476, -0.616], [-10.634, 2.88, 0.616], [-7.596, 2.88, 0.616], [-4.557, 2.88, 0.616], [-1.519, 2.88, 0.616], [-12.153, 0.008, 1.156], [-9.115, 0.008, 1.156], [-6.076, 0.008, 1.156], [-3.038, 0.008, 1.156], [-12.153, 5.143, 1.445], [-9.115, 5.143, 1.445], [-6.076, 5.143, 1.445], [-3.038, 5.143, 1.445], [-12.153, 3.233, 1.775], [-9.115, 3.233, 1.775], [-6.076, 3.233, 1.775], [-3.038, 3.233, 1.775], [-12.153, 1.343, 2.462], [-9.115, 1.343, 2.462], [-6.076, 1.343, 2.462], [-3.038, 1.343, 2.462], [-10.634, 3.399, 3.178], [-7.596, 3.399, 3.178], [-4.557, 3.399, 3.178], [-1.519, 3.399, 3.178], [-10.634, 1.509, 3.866], [-7.596, 1.509, 3.866], [-4.557, 1.509, 3.866], [-1.519, 1.509, 3.866], [-12.153, 5.727, 4.196], [-9.115, 5.727, 4.196], [-6.076, 5.727, 4.196], [-3.038, 5.727, 4.196], [-10.634, 4.734, 4.484], [-7.596, 4.734, 4.484], [-4.557, 4.734, 4.484], [-1.519, 4.734, 4.484], [-12.155, 1.874, 5.012], [-9.114, 1.872, 5.015], [-6.077, 1.871, 5.033], [-3.045, 1.874, 5.023], [-10.64, 4.276, 6.25], [-7.594, 4.289, 6.272], [-4.582, 4.308, 6.283], [-1.538, 4.282, 6.258], [-12.165, 1.405, 6.78], [-9.118, 1.393, 6.78], [-3.057, 1.424, 6.802], [-6.086, 1.424, 6.818], [-7.596, 0.411, 7.072], [-4.57, 0.432, 7.11], [-10.644, 0.415, 7.055], [-1.539, 0.424, 7.048], [-12.162, 4.645, 7.4], [-3.058, 4.665, 7.42], [-9.126, 4.631, 7.413], [-6.093, 4.659, 7.464], [-12.179, 2.756, 8.06], [-9.133, 2.73, 8.076], [-3.093, 2.782, 8.091], [-6.095, 2.755, 8.146], [-1.548, 4.833, 8.805], [-10.642, 4.784, 8.796], [-7.613, 4.755, 8.867], [-4.629, 4.827, 8.931], [-10.644, 2.87, 9.449], [-1.544, 2.946, 9.435], [-7.629, 2.857, 9.492], [-4.564, 2.926, 9.523], [-12.262, 0.04, 10.153], [-7.639, 0.968, 9.775], [-10.712, 0.969, 9.767], [-4.667, 1.023, 9.842], [-1.615, 1.049, 9.687], [-10.702, 6.105, 10.142], [-7.686, 6.045, 10.234], [-4.625, 6.226, 10.265], [-12.155, 3.223, 10.597], [-9.15, 3.087, 10.656], [-3.008, 3.33, 10.658], [-6.073, 3.112, 10.859], [-12.033, 3.135, 12.416], [-5.936, 1.77, 12.358], [-5.872, 4.502, 12.362], [-2.633, 3.16, 12.472], [-8.939, 3.203, 12.506], [-10.848, 5.86, 12.565], [-8.061, 5.514, 12.667], [-3.403, 0.682, 12.752], [-0.961, 0.357, 12.545], [-10.784, 1.678, 13.854], [-13.088, 4.917, 13.713], [-7.945, 1.362, 13.961], [-4.595, 3.053, 13.981], [-9.698, -0.041, 15.482], [-2.696, 4.043, 15.451], [-6.239, 2.03, 15.687], [-8.356, 5.502, 15.271], [-11.942, 3.452, 15.395], [-3.356, 1.332, 15.344], [-9.083, 2.711, 15.635], [-5.507, 4.686, 15.54], [-10.914, 1.636, 17.043], [-3.761, 5.788, 16.992], [-7.347, 3.765, 17.122], [-10.154, 4.52, 17.036], [-1.543, 2.429, 16.956], [-5.091, 0.372, 17.079], [-1.947, 6.67, 15.39], [-9.791, 0.094, 18.623], [-2.652, 4.147, 18.509], [-6.266, 2.132, 18.662], [-8.471, 5.518, 18.635], [-11.987, 3.426, 18.583], [-3.308, 1.41, 18.58], [-9.024, 2.615, 18.805], [-0.451, 0.599, 18.727], [-5.395, 4.662, 18.708], [-10.234, 4.329, 20.204], [-1.564, 2.323, 20.252], [-5.075, 0.273, 20.096], [-7.9, 1.02, 20.452], [-13.011, 5.149, 20.27], [-4.369, 3.026, 20.302], [-9.138, 2.737, 21.846], [-0.509, 0.733, 21.824], [-5.544, 4.753, 21.699]]}}, {"contact_face": "(01-11)", "contact_strains_percent": [-1.9, -6.9], "area_angstrom2": 74.5, "formula": "Ga100O96Pt24", "electron_barrier_eV": 1.17, "hole_barrier_eV": 3.01, "interface_energy_J_per_m2": 1.08, "k_mesh": [4, 2, 1], "largest_force_eV_per_angstrom": 0.104, "relaxation_settled": true, "thickest_mixed_layer_angstrom": 0.0, "contact_atoms": 60, "contact_atoms_over_3.6_angstrom_from_the_semiconductors": 38, "structure_from_the_learned_potential": {"lattice_angstrom": [[-1.519, 6.128, 0.0], [-12.153, 0.0, 0.0], [-1.32, -2.912, 35.816]], "species": ["Ga", "Ga", "Ga", "Ga", "Ga", "Ga", "Pt", "Pt", "Pt", "Pt", "Pt", "Pt", "Ga", "Ga", "Ga", "Ga", "Ga", "Ga", "O", "O", "O", "O", "Ga", "Ga", "Ga", "O", "Ga", "O", "O", "O", "Ga", "Ga", "Ga", "Ga", "O", "O", "O", "O", "O", "O", "O", "O", "Ga", "Ga", "Ga", "Ga", "O", "O", "O", "O", "Ga", "Ga", "Ga", "Ga", "O", "O", "O", "O", "O", "O", "O", "O", "Ga", "Ga", "Ga", "Ga", "O", "O", "O", "O", "Ga", "Ga", "Ga", "Ga", "O", "O", "O", "O", "O", "O", "O", "O", "Ga", "Ga", "Ga", "Ga", "O", "O", "O", "O", "Ga", "Ga", "Ga", "Ga", "O", "O", "O", "O", "O", "O", "O", "O", "Ga", "Ga", "Ga", "Ga", "O", "O", "O", "O", "Ga", "Ga", "Ga", "Ga", "O", "O", "O", "O", "O", "O", "O", "O", "Ga", "Ga", "Ga", "Ga", "O", "O", "O", "O", "Ga", "Ga", "Ga", "Ga", "O", "O", "O", "O", "O", "O", "O", "O", "Ga", "Ga", "Ga", "Ga", "O", "O", "O", "O", "Ga", "Ga", "Ga", "Ga", "O", "O", "O", "O", "O", "O", "O", "O", "Ga", "Ga", "Ga", "Ga", "O", "O", "O", "Ga", "O", "Ga", "Ga", "Ga", "O", "O", "O", "O", "Ga", "Ga", "Ga", "Ga", "Ga", "Ga", "Pt", "Pt", "Pt", "Pt", "Pt", "Pt", "Ga", "Ga", "Ga", "Ga", "Ga", "Ga", "Pt", "Pt", "Pt", "Ga", "Ga", "Ga", "Pt", "Pt", "Pt", "Ga", "Ga", "Ga", "Ga", "Ga", "Ga", "Pt", "Pt", "Pt", "Ga", "Ga", "Ga", "Pt", "Pt", "Pt"], "cartesian_positions_angstrom": [[-3.98, 1.894, -15.288], [-12.631, 3.768, -15.232], [-9.026, 5.967, -15.111], [-1.95, 5.723, -14.35], [-5.538, 3.932, -14.192], [-8.984, 1.888, -13.928], [-2.916, 0.086, -13.922], [-11.595, 1.868, -13.81], [-7.835, 4.016, -12.891], [-3.982, 2.535, -12.814], [-7.825, 0.177, -12.696], [-1.146, 3.942, -12.704], [-10.564, 3.949, -12.617], [-10.508, 0.068, -12.426], [-6.45, 6.095, -12.432], [-1.54, 1.509, -12.38], [-6.382, 2.149, -12.286], [-3.346, 4.889, -12.086], [-1.531, 0.26, -10.824], [-10.624, 0.201, -10.598], [-7.608, 0.007, -10.576], [-4.593, 0.086, -10.607], [-7.717, 3.586, -10.348], [-4.479, 3.367, -10.26], [-1.467, 3.431, -10.224], [-6.145, 2.426, -10.228], [-10.626, 3.366, -10.156], [-9.068, 2.398, -9.887], [-2.988, 2.357, -9.782], [-12.151, 2.37, -9.791], [-9.095, 0.484, -9.472], [-3.061, 0.477, -9.466], [-12.13, 0.489, -9.45], [-6.115, 0.45, -9.454], [-4.545, 4.682, -8.891], [-1.544, 4.724, -8.863], [-7.594, 4.671, -8.834], [-10.65, 4.679, -8.793], [-1.528, 0.608, -8.129], [-4.584, 0.628, -8.113], [-7.576, 0.633, -8.09], [-10.619, 0.628, -8.077], [-6.083, 4.828, -7.437], [-3.034, 4.829, -7.427], [-12.144, 4.852, -7.404], [-9.127, 4.836, -7.41], [-6.068, 2.914, -7.215], [-9.123, 2.938, -7.102], [-3.039, 2.934, -7.096], [-12.161, 2.943, -7.087], [-1.52, 1.946, -6.798], [-7.597, 1.974, -6.792], [-4.558, 1.954, -6.787], [-10.64, 1.958, -6.773], [-1.524, 5.211, -6.274], [-10.628, 5.226, -6.256], [-7.59, 5.184, -6.278], [-4.567, 5.188, -6.289], [-10.634, 1.474, -5.018], [-7.588, 1.493, -5.035], [-4.563, 1.478, -5.031], [-1.523, 1.467, -5.034], [-1.519, 4.751, -4.484], [-10.634, 4.751, -4.484], [-7.596, 4.751, -4.484], [-4.557, 4.751, -4.484], [-12.153, 3.757, -4.196], [-9.115, 3.757, -4.196], [-6.076, 3.757, -4.196], [-3.038, 3.757, -4.196], [-12.153, 1.848, -3.866], [-9.115, 1.848, -3.866], [-6.076, 1.848, -3.866], [-3.038, 1.848, -3.866], [-1.519, 6.085, -3.178], [-10.634, 6.085, -3.178], [-7.596, 6.085, -3.178], [-4.557, 6.085, -3.178], [-10.634, 2.013, -2.462], [-7.596, 2.013, -2.462], [-4.557, 2.013, -2.462], [-1.519, 2.013, -2.462], [-10.634, 0.123, -1.775], [-7.596, 0.123, -1.775], [-4.557, 0.123, -1.775], [-1.519, 0.123, -1.775], [-12.153, 4.341, -1.445], [-9.115, 4.341, -1.445], [-6.076, 4.341, -1.445], [-3.038, 4.341, -1.445], [-10.634, 3.348, -1.156], [-7.596, 3.348, -1.156], [-4.557, 3.348, -1.156], [-1.519, 3.348, -1.156], [-12.153, 0.476, -0.616], [-9.115, 0.476, -0.616], [-6.076, 0.476, -0.616], [-3.038, 0.476, -0.616], [-10.634, 2.88, 0.616], [-7.596, 2.88, 0.616], [-4.557, 2.88, 0.616], [-1.519, 2.88, 0.616], [-12.153, 0.008, 1.156], [-9.115, 0.008, 1.156], [-6.076, 0.008, 1.156], [-3.038, 0.008, 1.156], [-12.153, 5.143, 1.445], [-9.115, 5.143, 1.445], [-6.076, 5.143, 1.445], [-3.038, 5.143, 1.445], [-12.153, 3.233, 1.775], [-9.115, 3.233, 1.775], [-6.076, 3.233, 1.775], [-3.038, 3.233, 1.775], [-12.153, 1.343, 2.462], [-9.115, 1.343, 2.462], [-6.076, 1.343, 2.462], [-3.038, 1.343, 2.462], [-10.634, 3.399, 3.178], [-7.596, 3.399, 3.178], [-4.557, 3.399, 3.178], [-1.519, 3.399, 3.178], [-10.634, 1.509, 3.866], [-7.596, 1.509, 3.866], [-4.557, 1.509, 3.866], [-1.519, 1.509, 3.866], [-12.153, 5.727, 4.196], [-9.115, 5.727, 4.196], [-6.076, 5.727, 4.196], [-3.038, 5.727, 4.196], [-10.634, 4.734, 4.484], [-7.596, 4.734, 4.484], [-4.557, 4.734, 4.484], [-1.519, 4.734, 4.484], [-12.149, 1.891, 5.034], [-9.109, 1.879, 5.031], [-6.084, 1.864, 5.035], [-3.038, 1.884, 5.018], [-10.625, 4.297, 6.289], [-7.603, 4.302, 6.278], [-4.565, 4.259, 6.255], [-1.515, 4.274, 6.274], [-3.03, 1.398, 6.772], [-9.113, 1.403, 6.787], [-6.074, 1.382, 6.792], [-12.151, 1.412, 6.798], [-1.509, 0.413, 7.084], [-4.548, 0.419, 7.101], [-10.633, 0.423, 7.094], [-7.603, 0.442, 7.213], [-6.066, 4.648, 7.41], [-3.049, 4.632, 7.404], [-12.158, 4.656, 7.426], [-9.11, 4.656, 7.438], [-3.052, 2.728, 8.075], [-6.096, 2.724, 8.09], [-9.089, 2.728, 8.112], [-12.145, 2.751, 8.128], [-4.543, 4.806, 8.792], [-7.598, 4.814, 8.836], [-1.495, 4.762, 8.863], [-10.647, 4.802, 8.889], [-7.56, 2.906, 9.453], [-1.544, 2.869, 9.45], [-10.614, 2.88, 9.468], [-4.576, 2.871, 9.47], [-1.521, 0.988, 9.788], [-10.682, 0.999, 9.777], [-4.601, 0.958, 9.889], [-4.561, 6.119, 10.151], [-7.527, 0.932, 10.228], [-1.568, 6.059, 10.218], [-10.709, 6.116, 10.259], [-7.472, 5.9, 10.349], [-9.081, 3.269, 10.608], [-6.064, 3.351, 10.573], [-3.05, 3.156, 10.599], [-12.146, 3.099, 10.824], [-11.849, 4.605, 12.088], [-7.289, 1.212, 12.283], [-12.136, 1.856, 12.38], [-8.738, 3.397, 12.431], [-3.176, 3.296, 12.425], [-4.633, 5.554, 12.611], [-1.902, 5.549, 12.694], [-5.854, 3.187, 12.694], [-9.69, 0.833, 12.811], [-7.361, 5.473, 12.894], [-2.08, 1.497, 13.806], [-10.757, 3.28, 13.921], [-4.694, 1.478, 13.934], [-9.658, 5.564, 14.188], [-1.094, 3.772, 14.346], [-6.153, 3.537, 15.108], [-2.554, 5.732, 15.229], [-9.688, 1.475, 15.285], [-12.232, 1.836, 16.017], [-5.21, 5.878, 15.446], [-8.65, 3.839, 15.778], [-2.581, 1.943, 16.283], [-7.515, 5.911, 16.386], [-11.132, 3.983, 16.443], [-8.514, 0.056, 16.9], [-1.546, 4.187, 16.951], [-5.018, 2.058, 16.865], [-11.053, 0.26, 17.435], [-4.087, 4.39, 17.166], [-7.511, 2.331, 17.325], [-12.416, 2.197, 18.654], [-3.935, 0.2, 18.381], [-8.997, 4.258, 18.485], [-2.805, 2.4, 18.861], [-6.475, 0.404, 18.915], [-11.488, 4.528, 18.946], [-5.376, 2.604, 19.369], [-8.994, 0.672, 19.436], [-1.777, 4.647, 19.527], [-11.295, 0.709, 20.379], [-4.277, 4.75, 19.799], [-7.854, 2.749, 20.024]]}, "structure_relaxed_in_r2scan": {"lattice_angstrom": [[-1.519, 6.128, 0.0], [-12.153, 0.0, 0.0], [-1.284, -2.919, 35.77]], "species": ["Ga", "Ga", "Ga", "Ga", "Ga", "Ga", "Pt", "Pt", "Pt", "Pt", "Pt", "Pt", "Ga", "Ga", "Ga", "Ga", "Ga", "Ga", "O", "O", "O", "O", "Ga", "Ga", "Ga", "O", "Ga", "O", "O", "O", "Ga", "Ga", "Ga", "Ga", "O", "O", "O", "O", "O", "O", "O", "O", "Ga", "Ga", "Ga", "Ga", "O", "O", "O", "O", "Ga", "Ga", "Ga", "Ga", "O", "O", "O", "O", "O", "O", "O", "O", "Ga", "Ga", "Ga", "Ga", "O", "O", "O", "O", "Ga", "Ga", "Ga", "Ga", "O", "O", "O", "O", "O", "O", "O", "O", "Ga", "Ga", "Ga", "Ga", "O", "O", "O", "O", "Ga", "Ga", "Ga", "Ga", "O", "O", "O", "O", "O", "O", "O", "O", "Ga", "Ga", "Ga", "Ga", "O", "O", "O", "O", "Ga", "Ga", "Ga", "Ga", "O", "O", "O", "O", "O", "O", "O", "O", "Ga", "Ga", "Ga", "Ga", "O", "O", "O", "O", "Ga", "Ga", "Ga", "Ga", "O", "O", "O", "O", "O", "O", "O", "O", "Ga", "Ga", "Ga", "Ga", "O", "O", "O", "O", "Ga", "Ga", "Ga", "Ga", "O", "O", "O", "O", "O", "O", "O", "O", "Ga", "Ga", "Ga", "Ga", "O", "O", "O", "Ga", "O", "Ga", "Ga", "Ga", "O", "O", "O", "O", "Ga", "Ga", "Ga", "Ga", "Ga", "Ga", "Pt", "Pt", "Pt", "Pt", "Pt", "Pt", "Ga", "Ga", "Ga", "Ga", "Ga", "Ga", "Pt", "Pt", "Pt", "Ga", "Ga", "Ga", "Pt", "Pt", "Pt", "Ga", "Ga", "Ga", "Ga", "Ga", "Ga", "Pt", "Pt", "Pt", "Ga", "Ga", "Ga", "Pt", "Pt", "Pt"], "cartesian_positions_angstrom": [[-3.983, 1.883, -15.275], [-12.642, 3.735, -15.189], [-8.987, 5.983, -15.135], [-1.935, 5.718, -14.335], [-5.566, 3.942, -14.191], [-9.022, 1.737, -14.037], [-2.946, 0.097, -13.866], [-11.582, 1.832, -13.799], [-7.907, 3.863, -12.89], [-3.912, 2.613, -12.804], [-7.739, 0.184, -12.696], [-1.123, 3.938, -12.66], [-10.56, 3.951, -12.614], [-10.485, 0.053, -12.41], [-6.518, 6.004, -12.446], [-1.495, 1.502, -12.377], [-6.278, 2.142, -12.316], [-3.316, 4.92, -12.052], [-1.514, 0.278, -10.773], [-10.619, 0.24, -10.582], [-7.611, 0.051, -10.561], [-4.591, 0.069, -10.622], [-7.713, 3.54, -10.356], [-4.473, 3.391, -10.262], [-1.466, 3.436, -10.212], [-6.117, 2.417, -10.227], [-10.629, 3.388, -10.17], [-9.081, 2.412, -9.824], [-2.995, 2.371, -9.774], [-12.146, 2.395, -9.742], [-9.094, 0.501, -9.468], [-3.066, 0.49, -9.478], [-12.124, 0.509, -9.444], [-6.109, 0.444, -9.473], [-4.545, 4.694, -8.862], [-1.54, 4.734, -8.832], [-7.59, 4.665, -8.836], [-10.652, 4.692, -8.774], [-1.534, 0.622, -8.108], [-4.582, 0.638, -8.113], [-7.568, 0.635, -8.071], [-10.626, 0.64, -8.053], [-6.083, 4.838, -7.451], [-3.037, 4.85, -7.431], [-12.144, 4.868, -7.41], [-9.124, 4.847, -7.424], [-6.068, 2.927, -7.183], [-9.12, 2.956, -7.057], [-3.04, 2.952, -7.067], [-12.164, 2.964, -7.041], [-1.522, 1.96, -6.797], [-7.596, 1.98, -6.793], [-4.556, 1.962, -6.795], [-10.642, 1.978, -6.773], [-1.526, 5.216, -6.258], [-10.626, 5.23, -6.242], [-7.586, 5.185, -6.268], [-4.571, 5.195, -6.274], [-10.635, 1.49, -5.008], [-7.587, 1.506, -5.022], [-4.562, 1.495, -5.025], [-1.524, 1.483, -5.022], [-1.519, 4.751, -4.484], [-10.634, 4.751, -4.484], [-7.596, 4.751, -4.484], [-4.557, 4.751, -4.484], [-12.153, 3.757, -4.196], [-9.115, 3.757, -4.196], [-6.076, 3.757, -4.196], [-3.038, 3.757, -4.196], [-12.153, 1.848, -3.866], [-9.115, 1.848, -3.866], [-6.076, 1.848, -3.866], [-3.038, 1.848, -3.866], [-1.519, 6.085, -3.178], [-10.634, 6.085, -3.178], [-7.596, 6.085, -3.178], [-4.557, 6.085, -3.178], [-10.634, 2.013, -2.462], [-7.596, 2.013, -2.462], [-4.557, 2.013, -2.462], [-1.519, 2.013, -2.462], [-10.634, 0.123, -1.775], [-7.596, 0.123, -1.775], [-4.557, 0.123, -1.775], [-1.519, 0.123, -1.775], [-12.153, 4.341, -1.445], [-9.115, 4.341, -1.445], [-6.076, 4.341, -1.445], [-3.038, 4.341, -1.445], [-10.634, 3.348, -1.156], [-7.596, 3.348, -1.156], [-4.557, 3.348, -1.156], [-1.519, 3.348, -1.156], [-12.153, 0.476, -0.616], [-9.115, 0.476, -0.616], [-6.076, 0.476, -0.616], [-3.038, 0.476, -0.616], [-10.634, 2.88, 0.616], [-7.596, 2.88, 0.616], [-4.557, 2.88, 0.616], [-1.519, 2.88, 0.616], [-12.153, 0.008, 1.156], [-9.115, 0.008, 1.156], [-6.076, 0.008, 1.156], [-3.038, 0.008, 1.156], [-12.153, 5.143, 1.445], [-9.115, 5.143, 1.445], [-6.076, 5.143, 1.445], [-3.038, 5.143, 1.445], [-12.153, 3.233, 1.775], [-9.115, 3.233, 1.775], [-6.076, 3.233, 1.775], [-3.038, 3.233, 1.775], [-12.153, 1.343, 2.462], [-9.115, 1.343, 2.462], [-6.076, 1.343, 2.462], [-3.038, 1.343, 2.462], [-10.634, 3.399, 3.178], [-7.596, 3.399, 3.178], [-4.557, 3.399, 3.178], [-1.519, 3.399, 3.178], [-10.634, 1.509, 3.866], [-7.596, 1.509, 3.866], [-4.557, 1.509, 3.866], [-1.519, 1.509, 3.866], [-12.153, 5.727, 4.196], [-9.115, 5.727, 4.196], [-6.076, 5.727, 4.196], [-3.038, 5.727, 4.196], [-10.634, 4.734, 4.484], [-7.596, 4.734, 4.484], [-4.557, 4.734, 4.484], [-1.519, 4.734, 4.484], [-12.148, 1.874, 5.022], [-9.11, 1.862, 5.025], [-6.085, 1.851, 5.022], [-3.038, 1.867, 5.008], [-10.622, 4.292, 6.275], [-7.607, 4.302, 6.269], [-4.567, 4.257, 6.243], [-1.513, 4.27, 6.258], [-3.032, 1.382, 6.774], [-9.118, 1.398, 6.797], [-6.077, 1.38, 6.794], [-12.152, 1.4, 6.798], [-1.509, 0.395, 7.043], [-4.553, 0.404, 7.058], [-10.634, 0.408, 7.069], [-7.605, 0.432, 7.184], [-6.069, 4.64, 7.424], [-3.049, 4.62, 7.41], [-12.156, 4.637, 7.432], [-9.11, 4.649, 7.451], [-3.048, 2.72, 8.055], [-6.107, 2.724, 8.072], [-9.092, 2.722, 8.115], [-12.141, 2.737, 8.109], [-4.542, 4.796, 8.776], [-7.604, 4.823, 8.838], [-1.501, 4.754, 8.834], [-10.649, 4.794, 8.863], [-7.566, 2.916, 9.475], [-1.551, 2.851, 9.446], [-10.609, 2.871, 9.479], [-4.582, 2.859, 9.47], [-1.53, 0.965, 9.744], [-10.681, 0.989, 9.776], [-4.595, 0.948, 9.826], [-4.566, 6.099, 10.17], [-7.56, 0.943, 10.23], [-1.576, 6.052, 10.213], [-10.722, 6.096, 10.264], [-7.482, 5.948, 10.358], [-9.085, 3.292, 10.624], [-6.064, 3.309, 10.563], [-3.057, 3.121, 10.584], [-12.162, 3.082, 10.775], [-11.88, 4.57, 12.054], [-7.399, 1.221, 12.319], [-12.182, 1.86, 12.38], [-8.679, 3.486, 12.448], [-3.192, 3.308, 12.411], [-4.637, 5.539, 12.616], [-1.92, 5.552, 12.662], [-5.938, 3.178, 12.699], [-9.764, 0.75, 12.809], [-7.29, 5.626, 12.893], [-2.095, 1.53, 13.802], [-10.732, 3.266, 13.869], [-4.656, 1.625, 14.038], [-9.63, 5.548, 14.194], [-1.108, 3.772, 14.338], [-6.211, 3.507, 15.138], [-2.554, 5.755, 15.192], [-9.696, 1.479, 15.28], [-12.246, 1.854, 16.052], [-5.239, 5.798, 15.259], [-8.691, 3.8, 15.819], [-2.59, 1.921, 16.262], [-7.499, 5.905, 16.331], [-11.179, 4.01, 16.398], [-8.506, 0.045, 16.878], [-1.573, 4.222, 16.957], [-5.0, 2.051, 16.855], [-11.036, 0.255, 17.421], [-4.112, 4.403, 17.093], [-7.494, 2.295, 17.336], [-12.371, 2.17, 18.68], [-3.929, 0.189, 18.353], [-8.989, 4.277, 18.438], [-2.758, 2.349, 18.816], [-6.458, 0.4, 18.897], [-11.484, 4.522, 18.92], [-5.304, 2.563, 19.376], [-8.984, 0.667, 19.444], [-1.741, 4.651, 19.511], [-11.244, 0.774, 20.514], [-4.238, 4.719, 19.722], [-7.792, 2.772, 19.955]]}}, {"contact_face": "(01-11)", "contact_strains_percent": [-1.9, -6.9], "area_angstrom2": 74.5, "formula": "Ga100O96Pt23", "electron_barrier_eV": 1.33, "hole_barrier_eV": 2.86, "interface_energy_J_per_m2": 1.2, "rough_electron_barriers_at_the_semiconductors_upper_and_lower_faces_from_the_field_in_its_middle_eV": [1.23, 1.43], "k_mesh": [4, 2, 1], "largest_force_eV_per_angstrom": 0.084, "relaxation_settled": true, "thickest_mixed_layer_angstrom": 0.0, "contact_atoms": 59, "contact_atoms_over_3.6_angstrom_from_the_semiconductors": 41, "structure_from_the_learned_potential": {"lattice_angstrom": [[-1.519, 6.128, 0.0], [-12.153, 0.0, 0.0], [4.076, 2.719, 36.319]], "species": ["Pt", "Ga", "Ga", "Ga", "Pt", "Pt", "Pt", "Pt", "Pt", "Pt", "Pt", "Ga", "Ga", "Ga", "Ga", "Ga", "Ga", "O", "O", "O", "O", "Ga", "Ga", "Ga", "Ga", "O", "O", "O", "O", "Ga", "Ga", "Ga", "Ga", "O", "O", "O", "O", "O", "O", "O", "O", "Ga", "Ga", "Ga", "Ga", "O", "O", "O", "O", "Ga", "Ga", "Ga", "Ga", "O", "O", "O", "O", "O", "O", "O", "O", "Ga", "Ga", "Ga", "Ga", "O", "O", "O", "O", "Ga", "Ga", "Ga", "Ga", "O", "O", "O", "O", "O", "O", "O", "O", "Ga", "Ga", "Ga", "Ga", "O", "O", "O", "O", "Ga", "Ga", "Ga", "Ga", "O", "O", "O", "O", "O", "O", "O", "O", "Ga", "Ga", "Ga", "Ga", "O", "O", "O", "O", "Ga", "Ga", "Ga", "Ga", "O", "O", "O", "O", "O", "O", "O", "O", "Ga", "Ga", "Ga", "Ga", "O", "O", "O", "O", "Ga", "Ga", "Ga", "Ga", "O", "O", "O", "O", "O", "O", "O", "O", "Ga", "Ga", "Ga", "Ga", "O", "O", "O", "O", "Ga", "Ga", "Ga", "Ga", "O", "O", "O", "O", "O", "O", "O", "O", "O", "Ga", "Ga", "Ga", "Ga", "O", "O", "O", "Ga", "Ga", "Ga", "Ga", "O", "O", "O", "O", "Pt", "Ga", "Ga", "Ga", "Ga", "Ga", "Ga", "Pt", "Pt", "Pt", "Pt", "Ga", "Ga", "Ga", "Ga", "Pt", "Ga", "Ga", "Pt", "Pt", "Pt", "Ga", "Ga", "Ga", "Ga", "Ga", "Ga", "Pt", "Pt", "Pt", "Ga", "Ga", "Ga", "Pt", "Pt", "Pt", "Ga", "Ga", "Ga", "Ga", "Ga", "Ga"], "cartesian_positions_angstrom": [[-7.044, 2.299, -15.356], [-4.636, 5.683, -14.88], [-9.036, 3.943, -14.748], [-11.814, 2.072, -14.902], [-6.174, -0.012, -14.126], [-2.422, 2.023, -14.165], [-11.596, 4.588, -14.218], [-2.043, 5.907, -14.277], [-9.485, 1.531, -14.031], [-4.174, 4.16, -12.821], [-7.648, 3.504, -12.703], [-1.603, 3.86, -12.622], [-10.767, 0.158, -12.473], [-7.567, 1.056, -12.355], [-10.189, 3.547, -12.415], [-1.914, 0.456, -12.333], [-6.213, 5.405, -12.235], [-7.612, 0.204, -10.724], [-10.668, 0.134, -10.663], [-4.57, 0.21, -10.678], [-1.532, 0.221, -10.6], [-4.511, 3.413, -10.369], [-1.504, 3.382, -10.168], [-7.597, 3.369, -10.226], [-10.614, 3.34, -10.061], [-6.028, 2.408, -9.904], [-3.039, 2.383, -9.87], [-12.151, 2.363, -9.803], [-9.088, 2.349, -9.714], [-9.109, 0.461, -9.483], [-6.082, 0.512, -9.494], [-12.156, 0.474, -9.433], [-3.066, 0.495, -9.431], [-4.558, 4.694, -8.901], [-7.61, 4.708, -8.887], [-1.52, 4.703, -8.828], [-10.632, 4.72, -8.817], [-7.576, 0.621, -8.108], [-10.638, 0.622, -8.089], [-4.564, 0.622, -8.103], [-1.524, 0.62, -8.071], [-6.076, 4.826, -7.462], [-3.054, 4.833, -7.432], [-9.1, 4.856, -7.41], [-12.158, 4.858, -7.387], [-12.149, 2.95, -7.089], [-6.084, 2.931, -7.129], [-3.037, 2.933, -7.11], [-9.12, 2.955, -7.065], [-7.601, 1.956, -6.794], [-10.633, 1.958, -6.776], [-4.562, 1.959, -6.795], [-1.517, 1.96, -6.776], [-1.53, 5.208, -6.265], [-10.628, 5.229, -6.261], [-7.581, 5.201, -6.277], [-4.569, 5.185, -6.282], [-10.636, 1.469, -5.02], [-7.595, 1.476, -5.03], [-4.558, 1.482, -5.031], [-1.519, 1.475, -5.02], [-1.519, 4.751, -4.484], [-10.634, 4.751, -4.484], [-7.596, 4.751, -4.484], [-4.557, 4.751, -4.484], [-12.153, 3.757, -4.196], [-9.115, 3.757, -4.196], [-6.076, 3.757, -4.196], [-3.038, 3.757, -4.196], [-12.153, 1.848, -3.866], [-9.115, 1.848, -3.866], [-6.076, 1.848, -3.866], [-3.038, 1.848, -3.866], [-1.519, 6.085, -3.178], [-10.634, 6.085, -3.178], [-7.596, 6.085, -3.178], [-4.557, 6.085, -3.178], [-10.634, 2.013, -2.462], [-7.596, 2.013, -2.462], [-4.557, 2.013, -2.462], [-1.519, 2.013, -2.462], [-10.634, 0.123, -1.775], [-7.596, 0.123, -1.775], [-4.557, 0.123, -1.775], [-1.519, 0.123, -1.775], [-12.153, 4.341, -1.445], [-9.115, 4.341, -1.445], [-6.076, 4.341, -1.445], [-3.038, 4.341, -1.445], [-10.634, 3.348, -1.156], [-7.596, 3.348, -1.156], [-4.557, 3.348, -1.156], [-1.519, 3.348, -1.156], [-12.153, 0.476, -0.616], [-9.115, 0.476, -0.616], [-6.076, 0.476, -0.616], [-3.038, 0.476, -0.616], [-10.634, 2.88, 0.616], [-7.596, 2.88, 0.616], [-4.557, 2.88, 0.616], [-1.519, 2.88, 0.616], [-12.153, 0.008, 1.156], [-9.115, 0.008, 1.156], [-6.076, 0.008, 1.156], [-3.038, 0.008, 1.156], [-12.153, 5.143, 1.445], [-9.115, 5.143, 1.445], [-6.076, 5.143, 1.445], [-3.038, 5.143, 1.445], [-12.153, 3.233, 1.775], [-9.115, 3.233, 1.775], [-6.076, 3.233, 1.775], [-3.038, 3.233, 1.775], [-12.153, 1.343, 2.462], [-9.115, 1.343, 2.462], [-6.076, 1.343, 2.462], [-3.038, 1.343, 2.462], [-10.634, 3.399, 3.178], [-7.596, 3.399, 3.178], [-4.557, 3.399, 3.178], [-1.519, 3.399, 3.178], [-10.634, 1.509, 3.866], [-7.596, 1.509, 3.866], [-4.557, 1.509, 3.866], [-1.519, 1.509, 3.866], [-12.153, 5.727, 4.196], [-9.115, 5.727, 4.196], [-6.076, 5.727, 4.196], [-3.038, 5.727, 4.196], [-10.634, 4.734, 4.484], [-7.596, 4.734, 4.484], [-4.557, 4.734, 4.484], [-1.519, 4.734, 4.484], [-12.149, 1.875, 5.034], [-9.115, 1.866, 5.053], [-6.085, 1.898, 5.015], [-3.031, 1.896, 5.014], [-10.636, 4.296, 6.298], [-7.63, 4.246, 6.258], [-4.544, 4.248, 6.255], [-1.5, 4.306, 6.275], [-6.072, 1.405, 6.767], [-3.044, 1.405, 6.77], [-12.151, 1.388, 6.793], [-9.104, 1.397, 6.824], [-4.562, 0.374, 6.938], [-1.527, 0.416, 7.106], [-10.626, 0.421, 7.147], [-7.581, 0.417, 7.148], [-6.084, 4.62, 7.353], [-3.024, 4.645, 7.407], [-9.12, 4.629, 7.44], [-12.16, 4.645, 7.457], [-3.003, 2.763, 8.05], [-6.116, 2.753, 8.065], [-12.148, 2.728, 8.102], [-9.122, 2.717, 8.188], [-4.586, 4.792, 8.813], [-7.612, 4.754, 8.824], [-1.503, 4.788, 8.886], [-10.6, 4.75, 8.942], [-4.565, 1.038, 9.412], [-4.536, 2.932, 9.422], [-1.51, 2.858, 9.475], [-10.651, 2.831, 9.48], [-7.547, 2.879, 9.514], [-1.549, 0.948, 9.853], [-10.637, 0.963, 9.905], [-7.652, 0.99, 9.898], [-6.047, 0.08, 9.989], [-3.161, 0.045, 10.074], [-10.675, 6.048, 10.312], [-1.545, 6.078, 10.298], [-3.044, 3.125, 10.624], [-12.127, 3.115, 10.664], [-5.984, 3.06, 10.715], [-8.96, 3.21, 10.939], [-6.405, 5.852, 12.128], [-8.614, 4.817, 12.179], [-5.659, 2.158, 12.347], [-8.812, 2.009, 12.451], [-12.038, 3.576, 12.437], [-2.821, 3.353, 12.436], [-2.47, -0.074, 12.553], [-1.592, 5.547, 12.722], [-10.831, 5.753, 12.805], [-7.207, 3.466, 14.034], [-10.966, 1.701, 14.031], [-1.362, 1.934, 14.104], [-9.813, 3.878, 14.352], [-4.512, 3.285, 14.527], [-6.062, 5.83, 14.587], [-3.544, 5.728, 14.98], [-13.113, 5.579, 15.168], [-8.062, 1.451, 15.182], [-5.636, 1.488, 15.971], [-2.282, 3.438, 15.9], [-10.71, 5.54, 15.886], [-3.088, 1.223, 16.549], [-11.872, 3.012, 16.164], [-8.142, 5.157, 16.168], [-3.273, 5.268, 17.487], [-10.405, 1.165, 17.38], [-6.694, 3.238, 17.426], [-12.831, 4.91, 17.718], [-7.905, 1.013, 17.939], [-4.176, 3.016, 18.146], [-10.494, 4.897, 18.623], [-5.356, 0.893, 18.527], [-1.848, 3.35, 19.378], [-2.66, 0.83, 19.158], [-11.587, 2.642, 19.002], [-7.925, 4.846, 18.805], [-0.117, 0.309, 19.465], [-9.006, 2.683, 19.472], [-5.475, 4.756, 19.475], [-13.001, 4.895, 22.279], [-8.04, 0.453, 20.568], [-4.424, 2.632, 20.65]]}, "structure_relaxed_in_r2scan": {"lattice_angstrom": [[-1.519, 6.128, 0.0], [-12.153, 0.0, 0.0], [3.975, 2.739, 36.32]], "species": ["Pt", "Ga", "Ga", "Ga", "Pt", "Pt", "Pt", "Pt", "Pt", "Pt", "Pt", "Ga", "Ga", "Ga", "Ga", "Ga", "Ga", "O", "O", "O", "O", "Ga", "Ga", "Ga", "Ga", "O", "O", "O", "O", "Ga", "Ga", "Ga", "Ga", "O", "O", "O", "O", "O", "O", "O", "O", "Ga", "Ga", "Ga", "Ga", "O", "O", "O", "O", "Ga", "Ga", "Ga", "Ga", "O", "O", "O", "O", "O", "O", "O", "O", "Ga", "Ga", "Ga", "Ga", "O", "O", "O", "O", "Ga", "Ga", "Ga", "Ga", "O", "O", "O", "O", "O", "O", "O", "O", "Ga", "Ga", "Ga", "Ga", "O", "O", "O", "O", "Ga", "Ga", "Ga", "Ga", "O", "O", "O", "O", "O", "O", "O", "O", "Ga", "Ga", "Ga", "Ga", "O", "O", "O", "O", "Ga", "Ga", "Ga", "Ga", "O", "O", "O", "O", "O", "O", "O", "O", "Ga", "Ga", "Ga", "Ga", "O", "O", "O", "O", "Ga", "Ga", "Ga", "Ga", "O", "O", "O", "O", "O", "O", "O", "O", "Ga", "Ga", "Ga", "Ga", "O", "O", "O", "O", "Ga", "Ga", "Ga", "Ga", "O", "O", "O", "O", "O", "O", "O", "O", "O", "Ga", "Ga", "Ga", "Ga", "O", "O", "O", "Ga", "Ga", "Ga", "Ga", "O", "O", "O", "O", "Pt", "Ga", "Ga", "Ga", "Ga", "Ga", "Ga", "Pt", "Pt", "Pt", "Pt", "Ga", "Ga", "Ga", "Ga", "Pt", "Ga", "Ga", "Pt", "Pt", "Pt", "Ga", "Ga", "Ga", "Ga", "Ga", "Ga", "Pt", "Pt", "Pt", "Ga", "Ga", "Ga", "Pt", "Pt", "Pt", "Ga", "Ga", "Ga", "Ga", "Ga", "Ga"], "cartesian_positions_angstrom": [[-6.958, 2.245, -15.347], [-4.621, 5.632, -14.794], [-9.033, 3.908, -14.753], [-11.749, 2.147, -14.937], [-6.101, -0.063, -14.114], [-2.365, 2.042, -14.27], [-11.546, 4.635, -14.176], [-1.975, 6.012, -14.251], [-9.42, 1.506, -14.032], [-4.108, 4.122, -12.786], [-7.642, 3.481, -12.694], [-1.543, 3.872, -12.677], [-10.729, 0.212, -12.456], [-7.542, 1.008, -12.371], [-10.17, 3.505, -12.417], [-1.886, 0.498, -12.364], [-6.176, 5.326, -12.174], [-7.611, 0.21, -10.707], [-10.676, 0.16, -10.642], [-4.577, 0.214, -10.661], [-1.546, 0.26, -10.611], [-4.54, 3.409, -10.331], [-1.526, 3.402, -10.203], [-7.599, 3.35, -10.224], [-10.618, 3.346, -10.081], [-6.034, 2.403, -9.838], [-3.05, 2.398, -9.861], [-12.173, 2.392, -9.789], [-9.096, 2.353, -9.684], [-9.114, 0.468, -9.476], [-6.088, 0.505, -9.484], [-12.173, 0.499, -9.436], [-3.073, 0.509, -9.439], [-4.564, 4.707, -8.873], [-7.613, 4.703, -8.862], [-1.538, 4.715, -8.834], [-10.639, 4.722, -8.805], [-7.582, 0.623, -8.09], [-10.651, 0.631, -8.078], [-4.564, 0.629, -8.089], [-1.532, 0.634, -8.067], [-6.08, 4.838, -7.46], [-3.059, 4.847, -7.441], [-9.104, 4.862, -7.414], [-12.163, 4.868, -7.404], [-12.153, 2.963, -7.07], [-6.087, 2.947, -7.085], [-3.044, 2.948, -7.09], [-9.122, 2.965, -7.036], [-7.604, 1.964, -6.793], [-10.637, 1.969, -6.779], [-4.566, 1.969, -6.794], [-1.522, 1.976, -6.782], [-1.534, 5.204, -6.26], [-10.635, 5.227, -6.253], [-7.586, 5.207, -6.264], [-4.569, 5.191, -6.27], [-10.638, 1.486, -5.014], [-7.596, 1.489, -5.019], [-4.557, 1.496, -5.021], [-1.52, 1.494, -5.016], [-1.519, 4.751, -4.484], [-10.634, 4.751, -4.484], [-7.596, 4.751, -4.484], [-4.557, 4.751, -4.484], [-12.153, 3.757, -4.196], [-9.115, 3.757, -4.196], [-6.076, 3.757, -4.196], [-3.038, 3.757, -4.196], [-12.153, 1.848, -3.866], [-9.115, 1.848, -3.866], [-6.076, 1.848, -3.866], [-3.038, 1.848, -3.866], [-1.519, 6.085, -3.178], [-10.634, 6.085, -3.178], [-7.596, 6.085, -3.178], [-4.557, 6.085, -3.178], [-10.634, 2.013, -2.462], [-7.596, 2.013, -2.462], [-4.557, 2.013, -2.462], [-1.519, 2.013, -2.462], [-10.634, 0.123, -1.775], [-7.596, 0.123, -1.775], [-4.557, 0.123, -1.775], [-1.519, 0.123, -1.775], [-12.153, 4.341, -1.445], [-9.115, 4.341, -1.445], [-6.076, 4.341, -1.445], [-3.038, 4.341, -1.445], [-10.634, 3.348, -1.156], [-7.596, 3.348, -1.156], [-4.557, 3.348, -1.156], [-1.519, 3.348, -1.156], [-12.153, 0.476, -0.616], [-9.115, 0.476, -0.616], [-6.076, 0.476, -0.616], [-3.038, 0.476, -0.616], [-10.634, 2.88, 0.616], [-7.596, 2.88, 0.616], [-4.557, 2.88, 0.616], [-1.519, 2.88, 0.616], [-12.153, 0.008, 1.156], [-9.115, 0.008, 1.156], [-6.076, 0.008, 1.156], [-3.038, 0.008, 1.156], [-12.153, 5.143, 1.445], [-9.115, 5.143, 1.445], [-6.076, 5.143, 1.445], [-3.038, 5.143, 1.445], [-12.153, 3.233, 1.775], [-9.115, 3.233, 1.775], [-6.076, 3.233, 1.775], [-3.038, 3.233, 1.775], [-12.153, 1.343, 2.462], [-9.115, 1.343, 2.462], [-6.076, 1.343, 2.462], [-3.038, 1.343, 2.462], [-10.634, 3.399, 3.178], [-7.596, 3.399, 3.178], [-4.557, 3.399, 3.178], [-1.519, 3.399, 3.178], [-10.634, 1.509, 3.866], [-7.596, 1.509, 3.866], [-4.557, 1.509, 3.866], [-1.519, 1.509, 3.866], [-12.153, 5.727, 4.196], [-9.115, 5.727, 4.196], [-6.076, 5.727, 4.196], [-3.038, 5.727, 4.196], [-10.634, 4.734, 4.484], [-7.596, 4.734, 4.484], [-4.557, 4.734, 4.484], [-1.519, 4.734, 4.484], [-12.149, 1.86, 5.027], [-9.116, 1.853, 5.042], [-6.084, 1.879, 5.006], [-3.032, 1.878, 5.006], [-10.635, 4.298, 6.289], [-7.628, 4.251, 6.251], [-4.542, 4.251, 6.245], [-1.495, 4.306, 6.267], [-6.071, 1.39, 6.768], [-3.043, 1.395, 6.773], [-12.15, 1.386, 6.799], [-9.105, 1.393, 6.824], [-4.559, 0.367, 6.926], [-1.524, 0.408, 7.08], [-10.625, 0.416, 7.128], [-7.584, 0.407, 7.116], [-6.08, 4.616, 7.362], [-3.018, 4.639, 7.416], [-9.12, 4.624, 7.448], [-12.156, 4.643, 7.469], [-3.0, 2.756, 8.036], [-6.114, 2.745, 8.044], [-12.139, 2.726, 8.099], [-9.125, 2.714, 8.171], [-4.578, 4.79, 8.792], [-7.606, 4.756, 8.812], [-1.499, 4.786, 8.871], [-10.604, 4.758, 8.929], [-4.565, 1.024, 9.413], [-4.539, 2.919, 9.404], [-1.501, 2.858, 9.478], [-10.643, 2.835, 9.49], [-7.548, 2.875, 9.499], [-1.534, 0.95, 9.831], [-10.642, 0.954, 9.911], [-7.649, 0.981, 9.862], [-6.043, 0.07, 10.022], [-3.15, 0.039, 10.095], [-10.664, 6.059, 10.323], [-1.552, 6.07, 10.314], [-3.048, 3.128, 10.591], [-12.122, 3.123, 10.663], [-5.998, 3.055, 10.668], [-9.01, 3.218, 10.875], [-6.383, 5.936, 12.158], [-8.563, 4.855, 12.222], [-5.638, 2.247, 12.34], [-9.034, 2.084, 12.399], [-12.036, 3.642, 12.427], [-2.895, 3.32, 12.42], [-2.465, -0.052, 12.558], [-1.604, 5.496, 12.742], [-10.781, 5.804, 12.836], [-7.227, 3.446, 14.011], [-11.064, 1.745, 13.957], [-1.424, 1.971, 14.083], [-9.827, 3.849, 14.377], [-4.552, 3.339, 14.656], [-6.062, 5.81, 14.62], [-3.546, 5.798, 15.023], [-13.017, 5.589, 15.176], [-7.829, 1.094, 14.562], [-5.757, 1.437, 15.922], [-2.253, 3.481, 15.875], [-10.626, 5.608, 15.888], [-3.104, 1.274, 16.571], [-11.856, 2.952, 16.196], [-8.132, 5.077, 16.218], [-3.235, 5.249, 17.503], [-10.391, 1.137, 17.451], [-6.808, 3.096, 17.445], [-12.725, 4.848, 17.72], [-7.95, 0.862, 18.042], [-4.187, 2.996, 18.13], [-10.669, 4.913, 19.254], [-5.314, 0.836, 18.436], [-1.876, 3.344, 19.352], [-2.589, 0.814, 19.208], [-11.637, 2.558, 19.128], [-7.917, 4.81, 18.786], [-0.09, 0.212, 19.455], [-9.054, 2.688, 19.426], [-5.476, 4.754, 19.463], [-13.03, 4.873, 22.28], [-8.014, 0.605, 20.624], [-4.446, 2.645, 20.631]]}}], "notes_on_the_results": {"notes": ["the search could add or remove atoms at the chemical potentials given, as if from a reservoir, and the interface energy includes what that gained; had the two crystals been their only source, with pure elements left over, the same cells would give 1.25 J/m², or less if those elements reacted in turn", "the valence edge is the highest level on the k-mesh, without spin–orbit coupling, so the gap and the hole barrier may be a little over this method's converged values"]}, "run_times": ["structure search with the learned potential PET-MAD, 4 runs (219 to 224 atoms): 1,031 to 1,121 s each on 16 vCPUs (AMD EPYC).", "r²SCAN relaxation, 4 runs (219 to 224 atoms): 363 to 743 s each on 16 vCPUs (AMD EPYC, Intel Xeon).", "r²SCAN single point (224 atoms): 1,212 s on 16 vCPUs (Intel Xeon).", "r²SCAN single point, 3 runs (219 to 224 atoms): 188 to 749 s each on 16 vCPUs (AMD EPYC, Intel Xeon)."]}